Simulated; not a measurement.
{"step": "CHC* → CH* + C*", "face": "θ-CuAl₂(001)", "about": "Part of a network of reactions for the thermal atomic layer deposition of CuAl2 on itself. The slab was cut from the crystal at rev-vdW-DF2's lattice (a = 6.044, c = 4.870 Å), and is 7.1 Å thick, with its lowest 55% of atoms held and Al outermost. In rev-vdW-DF2 it had the lowest surface energy of 29 endings of 9 low-index faces that aren't polar, each in its smallest cell, at chemical potentials midway between those of the film's equilibria with its two neighbouring solids. In rev-vdW-DF2's tests of this slab with Cl, CO and an adatom, a finer k-mesh than the energies' moved an energy of adsorption by up to 0.07 eV (5.8%), a wider cell (where the site was the same) by 0.02 eV (1.8%), and more held layers by 0.10 eV (8.0%), where the percentages are of those energies' mean size. The film is taken to be this form of the crystal, though it may grow in another, or be amorphous.", "method": "Plane-wave PAW DFT in our DFT code. rev-vdW-DF2 made the structures and vibrations, from starts that learned potentials proposed, and r²SCAN+rVV10, optB88-vdW and RPBE are single points on those structures. optB88-vdW is close kin to rev-vdW-DF2, so their agreement shows little, and RPBE has no dispersion, so it binds large fragments too weakly. A star marks what is adsorbed. Each fragment is alone in its cell on a clean face, where a film that grows is crowded and rough. Energies are electronic, with no zero-point energy unless they say so. The slab is Al64Cu24, with its lowest 48 atoms held, in a cell of 1.46 nm² by 22.5 Å, with a dipole correction. Its k-mesh is 3×3 for structures and 3×3 for energies, which are extrapolated from a Gaussian smearing of 0.2 eV. Each energy had a search for lower electronic states. rev-vdW-DF2's also tested for a magnet, and the other methods have spin only where it found one. Wavenumbers are with the slab held still, so by the reduced mass the stretch of a bond to one of its atoms is too low, by up to about half where that atom is much the lighter. Reactants and products are each at their lowest found, and apart, from runs that aren't among those timed here. Atoms count as bonded within 1.22 times the sum of their covalent radii plus 0.1 Å, and hollows of different stacking aren't told apart.", "search": "The learned potential PET-MAD began 18 scans and 40 guesses with the bonds half made, and refined the lowest, which it also tried at 24 other places. Another learned potential climbed from 32 copies of the lowest tops. DFT tried 2 of the lowest paths, and a lower one may exist. Moves between sites and conformers are taken to be faster than the step. One calculator jumped between all these structures, which is the likely cause of any warning on its trajectory's energy.", "known_errors": ["Against 15 barriers of small molecules on Ru, Rh, Ir and NiAl, derived from measurements (three are those of functionals that match molecular beams, one of them RPBE), the mean absolute error was 0.41 eV (46% of the mean size) in rev-vdW-DF2, 0.50 (55%) in r²SCAN+rVV10, 0.35 (39%) in optB88-vdW and 0.16 (18%) in RPBE. On average rev-vdW-DF2 put the 7 from the gas 0.56 eV (77%) too low, the 5 splittings on the surface 0.29 eV (31%) too low and the 3 recombinations 0.28 eV (22%) too high. In rev-vdW-DF2, 29 differences between them of over 0.2 eV (0.87 on average) were 58% off, and 86% had the right sign. So rev-vdW-DF2 missed our pass mark (0.2 eV and 25%, with differences under 50% off and 85% right in sign). RPBE met it. Trends between faces are barely tested. No measured case had a halogen, a precursor or a large ligand, or was on Mo or a silicide.", "A random 162 steps were searched again on PET-MAD alone, about three times as hard and from another seed. In rev-vdW-DF2 its top was over 0.1 eV lower (about 14% of a typical barrier) in 24, and that much higher in 11. Only 10 of the lower ones were converged saddles that lead to the products, and those were at most 0.5 eV lower.", "As a test of the program alone, VASP made r²SCAN+rVV10 single points on the same structures for 1099 steps of smaller fragments without spin. Its barriers differed from our DFT code's by a mean 0.004 eV (0.6% of their mean size), and by at most 0.03."], "outcome": "The top is a saddle that was converged on DFT's forces, with a negative curvature along its mode. DFT relaxations from its two sides gave the structures before and after it. Those could stop at 0.05 eV/Å, so either may be a shelf and no true minimum.", "top_above_the_reactants_eV": {"rev-vdW-DF2": 0.93, "r²SCAN+rVV10": 0.9, "optB88-vdW": 0.95, "RPBE": 0.93, "range": "0.05 eV, 5% of their mean size (0.05 eV without RPBE)"}, "reaction_energy_eV": {"rev-vdW-DF2": -0.58, "r²SCAN+rVV10": -0.64, "optB88-vdW": -0.64, "RPBE": -0.66, "range": "0.08 eV, 13% of their mean size (0.06 eV without RPBE)", "signs": "agree"}, "rates": {"about": "By transition-state theory, at kT/h over the highest in free energy of the top and the two sides, with no tunnelling, diffusion or count of equivalent paths. Where two fragments meet, a constant is per site, and is to be multiplied by both coverages. The adsorbate's atoms vibrate harmonically on a rigid slab, with imaginary modes and those under 50 cm⁻¹ raised to that, which understates the entropy of what is loosely bound.", "°C": [200, 300, 400], "forward": {"rev-vdW-DF2_zero_point_change_to_the_top_eV": -0.06, "rev-vdW-DF2_prefactor_over_the_top_at_300_°C_per_s": "7.6e+12", "log10_rate_constant_per_s": {"rev-vdW-DF2": [3.5, 5.2, 6.4], "r²SCAN+rVV10": [3.9, 5.5, 6.7], "optB88-vdW": [3.3, 5.0, 6.2], "RPBE": [3.5, 5.2, 6.4], "range": [0.6, 0.5, 0.5], "range_without_RPBE": [0.6, 0.5, 0.5]}}, "backward": {"rev-vdW-DF2_zero_point_change_to_the_top_eV": -0.03, "rev-vdW-DF2_prefactor_over_the_top_at_300_°C_per_s": "1.1e+13", "log10_rate_constant_per_s": {"rev-vdW-DF2": [-2.7, 0.1, 2.0], "r²SCAN+rVV10": [-3.0, -0.2, 1.8], "optB88-vdW": [-3.7, -0.7, 1.4], "RPBE": [-3.6, -0.7, 1.4], "range": [1.0, 0.8, 0.6], "range_without_RPBE": [1.0, 0.8, 0.6]}}}, "in_rev-vdW-DF2": {"apart": {"CHC*": "C to 3 Al; C to 2 Al", "CH*": "C to 3 Al", "C*": "C to 4 Al and 1 Cu"}, "along_the_path": {"before": {"eV_against_the_top_on_the_structures_mesh": -0.89, "parting_C1–C2_Å": 1.48, "bonded": "C to 3 Al and 1 Cu; C to 2 Al"}, "top": {"eV_against_the_top_on_the_structures_mesh": 0.0, "parting_C1–C2_Å": 2.09, "bonded": "C to 4 Al and 1 Cu; C to 3 Al"}, "after": {"eV_against_the_top_on_the_structures_mesh": -1.35, "parting_C1–C2_Å": 3.04, "bonded": "C to 4 Al and 1 Cu; C to 3 Al"}}, "at_the_top": {"bonds_to_the_slab_Å": {"C1–Cu(s)": [1.98], "C1–Al(s)": [2.09, 2.12, 2.16, 2.18], "C2–Al(s)": [1.98, 2.04, 2.12]}, "own_bonds_Å": {"C2–H3": 1.1}, "bader_charge_e": -3.61, "bader_charges_e": {"C1": -1.99, "C2": -1.67, "H3": 0.05}, "work_function_eV": {"clean": 4.06, "with_it": 4.02}, "d_band_centre_of_the_bonded_atoms_when_clean_eV": -3.8, "largest_move_of_a_slab_atom_Å": 0.63, "wavenumbers_cm-1": "310i 313 434 450 469 498 743 813 3007", "structure_Å": "C1 0.00 0.00 0.78; C2 2.00 -0.33 1.28; H3 2.11 -0.28 2.37; Cu(s) -0.03 -0.02 -1.19; Al(s) -1.73 -1.11 0.40; Al(s) -1.12 1.74 0.34; Al(s) 1.04 -1.87 0.33; Al(s) 1.63 1.33 0.26; Al(s) 3.63 -0.80 0.02"}}, "doubts": ["Some of these results are doubtful; see the notes after them."], "notes_on_the_results": {"doubts": ["CHC* moves distant atoms of the slab by up to 0.54 Å, so its energy may include a change of the face itself."]}, "run_times": ["a search for a fragment's poses with the learned potential PET-MAD (91 atoms): 115 s on 16 vCPUs (AMD EPYC).", "a search for a step's saddles with the learned potential PET-MAD (91 atoms): 681 s on 16 vCPUs (AMD EPYC).", "rev-vdW-DF2 search for a saddle and its ends in our DFT code, with the learned potential PET-MAD choosing the steps (91 atoms): 862 s on 16 vCPUs (AMD EPYC).", "rev-vdW-DF2 relaxation of a slab in our DFT code (88 atoms): 45 s on 16 vCPUs (AMD EPYC).", "rev-vdW-DF2 single point on a slab in our DFT code, with a search for lower electronic states, 3 runs (88 to 91 atoms): 23 to 254 s each on 16 vCPUs (AMD EPYC).", "r²SCAN+rVV10 single point on a slab in our DFT code, with a search for lower electronic states, 2 runs (88 to 91 atoms): 96 to 127 s each on 16 vCPUs (AMD EPYC).", "optB88-vdW single point on a slab in our DFT code, with a search for lower electronic states, 2 runs (88 to 91 atoms): 29 to 45 s each on 16 vCPUs (AMD EPYC).", "RPBE single point on a slab in our DFT code, with a search for lower electronic states, 2 runs (88 to 91 atoms): 28 to 29 s each on 16 vCPUs (AMD EPYC).", "searches for saddles and their ends with a learned potential, and not DFT (91 atoms): 19 s on one shared H100.", "rev-vdW-DF2 force constants of an adsorbate by finite differences in our DFT code (91 atoms): 388 s on 16 vCPUs (AMD EPYC)."]}